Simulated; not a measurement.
{"film": "amorphous In–Ga–Zn oxide (In:Ga:Zn = 1:3:6)", "defect": "an oxygen vacancy", "series": "Oxygen vacancies in amorphous In–Ga–Zn oxide (In:Ga:Zn = 1:3:6), from site to site", "method": "Plane-wave PAW DFT in our DFT code, at the one k-point (¼, ¼, ¼) and at the film's own fixed lattice. r²SCAN found the structures, with the middle of a smooth cutoff at 330 eV in the searches and then at 540 eV. HSE06, DD-PBE0 and HISS are single points at those structures, at 510 eV. DD-PBE0 has 1/ε∞ = 0.288 of exact exchange, by the film's calculated ε∞, and HISS is a double range-separated hybrid. An even number of electrons was relaxed without spin, and then tested for a lower magnetic state in r²SCAN, but in the hybrids only at saddles with a narrow gap. \"HSE06, relaxed\" is no single point, but has each structure converged again in HSE06. At each charge DFT relaxed starting structures about the site, and for a full shell that stayed there a learned potential proposed more. The lowest form at the site was taken, which needn't be the lowest in the cell. Where hops were searched, it then settled, step by step, into any lower minimum that it reaches with its electrons kept, either over less than 0.2 eV or, if that minimum is no hop away, by a way no higher than its lowest hop. Values are for the settled form unless they say otherwise. A vacancy lies at that O site of the perfect film which is left over when all O are matched to those by the least movement, so it can move while trapped electrons stay on some of the same metals. An ionised one often settles at another site, and its main level then includes that move. Annealing, which wasn't done, would let an ionised one find lower sites and the glass close up further about it, and so raise its levels. A formation energy has the Fermi level at the conduction edge, counts O from ½O₂ and H from ½H₂ at rest, and has Kumagai and Oba's correction for a charge's images. A level (q/q′) is the Fermi level at which those charges tie. Levels are counted from the same method's conduction edge in the perfect cell, with its atoms at rest, so a negative one is in the gap and a positive one in the band. That edge is at Γ, from a 2×2×2 mesh. Electrons that spread over more than a quarter of the atoms are the band's, and give no value. Atoms' shares and charges, lengths and harmonic wavenumbers are r²SCAN's. A free energy adds the ideal gas and three modes for each atom that comes or goes, and no other change in the film's vibrations or edges. To see whether the glass itself had relaxed, each full shell's form was undone, with any missing O put back in the best of up to 25 holes. A form one hop away wasn't, and may include such a gain. It's the end of one of the lowest few hops, and others may end lower. In, Ga and Zn count as bonded to O within 2.65, 2.35 and 2.5 Å, and to H within 2.45, 2.2 and 2.25. A bond to O is broken or made if it passes that by 0.15 Å on both sides. Coordinates are in Å from the O, the vacant site, the H or the middle of two H.", "film's_making": "The film is modelled by 8 cubic, periodic and stoichiometric cells of 154 atoms, with no surface and no hydrogen of their own. A learned potential cooled each from a melt, at 10 K/ps from 1,900 to 700 K, at no pressure. r²SCAN relaxed the cells to zero pressure, though a cube keeps a shear stress of about 1 GPa, and aged them: it put a vacancy (neutral, and +2) or a proton at each O, or a hydride beside each metal atom, relaxed, undid that and relaxed again, and kept any form that was over 0.04 eV lower with no O–O or metal–metal bond. A wider search can still find lower ones. A sputtered or ALD film isn't made so, and its structure may differ.", "known_errors": "At 34 sites r²SCAN's search was repeated with twice the effort and another seed. Of their 60 forms, 49 kept their energy within 0.05 eV. Seven came out lower, by up to 0.4 eV (about 30% of r²SCAN's gap), and four higher, by up to 0.75. Forms in five compositions were relaxed again in cells eight times as large, in r²SCAN at the lower cutoff and with no new search. Some bare vacancies then gave their electrons to the band, and fell by 0.4 to 1.5 eV (30% of r²SCAN's gap or more), so the small cell can hold forms that a film wouldn't. They were all three neutral ones whose filled level lay within 0.3 eV of the conduction edge, three of 13 from there to 0.7, and seven of nine at +1 within 0.6, but none of 13 deeper forms. With electrons kept at the defect, 39 levels moved by 0.05 eV (root mean square; 4% of that gap), and 81 formation energies by 0.06, but 20 others, in which more than five atoms move over 0.5 Å, by 0.18 (15%). At the same structures, 16 r²SCAN levels differed in VASP by 0.04 eV, and 40 formation energies by 0.07 (root mean squares; 3 and 5% of the gap). From each method's conduction edge, 29 levels lay on average 0.57 eV higher in r²SCAN than in the RPA with G₀W₀'s edge, and 0.40 higher in HSE06 (19 and 14% of G₀W₀'s gap). DD-PBE0's and HISS's differed from the RPA's by 2 and 5% of it (root mean squares), though their gaps are 17% wider. Where the ionised vacancy barely stays at its site, how far it settles depends on the search. ", "lab_check": "We found no measured thermodynamic level or formation energy of this defect in an amorphous film, so those and their trends with composition are unchecked. In crystalline ZnO, each method makes the vacancy deep, with no stable +1 charge, as is observed. Its filled level's depth there was 32% (1.0 eV) less than its absorption peak's energy in HSE06, which misses our bar of 0.8 eV, and 9 to 11% less in DD-PBE0 and HISS. With no bar set, 53 neutral vacancies' filled levels in amorphous InGaZnO₄ were compared with the mean optical depths of states in two sorts of transistor, which were put down to vacancies only by comparison with DFT. On average HSE06's were 17 and 31% too shallow, DD-PBE0's 36 and 13% too deep, and HISS's within 15%. HSE06's gap of amorphous InGaZnO₄ is 21% under measured ones, and DD-PBE0's and HISS's are 8 to 9% over.", "cell": {"atoms": "In7 Ga21 Zn42 O84", "side_Å": 12.43, "film's_density_g/cm³": 5.44}, "site": "cell 6, site 112 (GaZn3), an O that was chosen at random, apart from its cell's others", "that_O_in_the_perfect_film": {"its_metals_(and_how_many_O_each_has)": "Ga at 1.96 Å (5 O), Zn at 1.96 Å (4 O), Zn at 1.98 Å (4 O), Zn at 2.06 Å (4 O)", "Bader_charge_e": -1.3, "electron's_potential_energy_over_the_mean_at_O_eV": -0.24, "atoms_within_3.5_Å_xyz": "O 0.00 0.00 0.00; Ga -1.60 -1.00 -0.54; Zn 0.05 1.89 -0.54; Zn 0.40 -1.09 1.61; Zn 1.72 -0.85 -0.76; O 1.12 -2.47 0.37; O -2.79 0.07 0.61; O -0.73 -2.16 -1.85; O -1.80 2.31 -0.89; O 1.58 -0.55 -2.62; O -1.90 -2.55 0.51; O -0.82 -0.67 3.14; O 1.50 2.94 0.45; O 1.00 2.34 -2.25; O -2.82 -0.40 -1.94"}, "cell's_gap_eV": {"r²SCAN": 1.45, "HSE06": 2.62, "DD-PBE0": 3.69, "HISS": 3.51, "HSE06, relaxed": 2.67}, "calculated_static_permittivity_in_the_correction": 11.7, "charges": [{"charge": "+2", "starting_structures": "28, of which 10 went to another place or bonding", "has_settled_at_another_O_site": {"its_metals_(and_how_many_O_each_has)": "Ga at 1.85 Å (4 O), Zn at 1.89 Å (4 O), Zn at 1.92 Å (4 O)", "Bader_charge_e": -1.29, "electron's_potential_energy_over_the_mean_at_O_eV": 0.35}, "from_the_chosen_site_Å": 3.11, "film's_change": {"furthest_move": "O by 2.11 Å", "move_over_0.5_Å": "15 O, 9 Zn, 5 Ga and 1 In", "bonds_broken": "2 In–O, 6 Ga–O and 8 Zn–O", "bonds_made": "3 In–O, 5 Ga–O and 9 Zn–O"}, "atoms_within_3.5_Å_xyz": "O 1.38 -0.88 -1.11; O -1.21 0.55 1.62; Zn 0.76 2.06 -0.58; Zn 0.12 -0.56 2.36; O -0.67 -2.18 -1.68; O 2.44 1.47 0.06; Zn 0.93 -2.65 -0.53; Ga -2.29 -1.63 -0.95; O 0.33 -2.68 1.27; O -2.57 0.11 -1.52; Ga 2.99 -0.15 -0.67; Ga 0.54 -1.13 -2.81; O -0.51 3.17 0.24; Zn -1.26 2.44 1.91; O -2.80 -1.66 0.84; Ga -2.99 0.07 1.57", "of_which_the_images'_correction_in_r²SCAN_eV": 0.47, "formation_energy_at_the_chosen_site,_before_it_settles_eV": {"r²SCAN": 2.89, "HSE06": 3.25, "DD-PBE0": 4.22, "HISS": 4.39, "HSE06, relaxed": 3.31}}, {"charge": "+1", "starting_structures": "3, of which 3 gave electrons to the conduction band", "no_form": "r²SCAN found none here, and the hybrids weren't tried."}, {"charge": "0", "starting_structures": "35, of which 9 gave electrons to the conduction band", "trapped_electrons": {"of_the_highest_filled_level": "Zn with 3 O has 18% (and gains 0.49 e), Zn with 3 O has 16% (and gains 0.41 e), Zn with 3 O has 10% (and gains 0.25 e)", "closest_of_those_metals": "Zn–Zn at 2.53 Å, against 2.72 in the perfect film"}, "film's_change": {"furthest_move": "O by 1.19 Å", "move_over_0.5_Å": "2 O and 1 Zn", "bonds_broken": "1 In–O and 1 Ga–O", "bonds_made": "2 Ga–O"}, "atoms_within_3.5_Å_xyz": "Zn 0.51 -0.35 1.58; Zn 0.35 1.68 -0.26; O 0.21 -1.72 0.16; Zn 1.72 -0.58 -0.63; Ga -1.61 -1.30 -0.48; O -2.47 -0.10 0.75; O -1.58 2.25 -0.23; O 1.43 -0.54 -2.53; O -2.66 -0.24 -1.84; O -1.03 -2.34 -2.03; Ga -2.40 1.55 1.61; O -0.80 -0.46 3.16; O 0.95 2.32 -2.15", "trapped_electrons'_Kohn–Sham_level_eV": {"r²SCAN": -0.69, "HSE06": -1.29, "DD-PBE0": -2.21, "HISS": -1.76, "HSE06, relaxed": -1.35}, "formation_energy_eV": {"r²SCAN": 4.03, "HSE06": 3.88, "DD-PBE0": 3.97, "HISS": 4.3, "HSE06, relaxed": 3.87}, "a_lower_form_one_hop_away": {"hop": "the vacancy moves", "formation_energy_eV": {"r²SCAN": 3.67, "HSE06": 3.5, "DD-PBE0": 3.61, "HISS": 3.89, "HSE06, relaxed": 3.46}}}], "level_(+2/0)_from_the_conduction_edge_eV": {"DD-PBE0": 0.03, "HSE06, relaxed": 0.4}, "that_level_with_the_lower_forms_one_hop_away_eV": {"HISS": 0.03}, "stable_charge_at_the_conduction_edge,_before_any_hop": {"r²SCAN": "+2", "HSE06": "+2", "DD-PBE0": "+2", "HISS": "+2", "HSE06, relaxed": "+2"}, "those_methods_agree_on_it": true, "levels_with_every_charge_at_the_chosen_site_eV": {"(+2/0)": {"r²SCAN": 0.57, "HSE06": 0.31, "DD-PBE0": -0.13, "HISS": -0.05, "HSE06, relaxed": 0.28}}, "notes": ["At charge +2, the film doesn't go back once the defect is undone, but in r²SCAN stays 0.35 eV over where it began.", "At charge 0, r²SCAN's search found a way under 0.2 eV high on which it gives electrons to the conduction band.", "In DD-PBE0, the other charge is the stable one after that hop."], "note_on_the_runs": "A run of rough relaxations has up to four, with the time of all and the steps of the longest.", "run_times": ["rough r²SCAN relaxations of a search, in our DFT code, 42 runs (153 to 154 atoms): 48 to 544 s each on 8 vCPUs (AMD EPYC, Intel Xeon).", "relaxations with a learned potential, and not DFT, 2 runs (153 atoms): 4 to 5 s each on one shared H100.", "r²SCAN relaxation and single point, in our DFT code, 5 runs (153 to 154 atoms): 166 to 502 s each on 8 vCPUs (AMD EPYC, Intel Xeon).", "single points in HSE06, DD-PBE0, HISS, with the search for lower states, in our DFT code (153 atoms): 40 s on one H100.", "HSE06 relaxation and single point, in our DFT code (153 atoms): 24 s on one H100.", "rough r²SCAN relaxations of a search, in our DFT code, 8 runs (153 to 154 atoms): 115 to 649 s each on 4 vCPUs (AMD EPYC).", "single points in HSE06, DD-PBE0, HISS, with the search for lower states, in our DFT code, 3 runs (153 to 154 atoms): 35 to 46 s each on one H200.", "HSE06 relaxation and single point, in our DFT code, 3 runs (153 to 154 atoms): 18 to 23 s each on one H200.", "the molecule O₂ in each method, in our DFT code (2 atoms): 270 s on 8 vCPUs (AMD EPYC).", "r²SCAN force constants by finite differences, in our DFT code (154 atoms): 248 s on 8 vCPUs (AMD EPYC).", "single points in r²SCAN, HSE06, DD-PBE0, HISS, with the search for lower states, in our DFT code (154 atoms): 112 s on one H200.", "single points in HSE06, with the search for lower states, in our DFT code (154 atoms): 38 s on one H200."]}